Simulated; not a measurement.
{"step": "Si(CH3)3(N(C(CH3)(NCH3))(CH3))* → Si(CH3)2(N(C(CH3)(NCH3))(CH3))* + CH3*", "face": "Cu(111)", "about": "Part of a network of reactions for the thermal atomic layer deposition of Cu on itself. The slab was cut from the crystal at rev-vdW-DF2's lattice (a = 3.608 Å), and is 6.2 Å thick, with its lowest 50% of atoms held. In rev-vdW-DF2's tests of this slab with Cl, CO and an adatom, a finer k-mesh than the energies' moved an energy of adsorption by up to 0.02 eV (1.4%), a wider cell (where the site was the same) by 0.03 eV (2.2%), and more held layers by 0.04 eV (3.0%), where the percentages are of those energies' mean size.", "method": "Plane-wave PAW DFT in our DFT code. rev-vdW-DF2 made the structures and vibrations, from starts that learned potentials proposed, and r²SCAN+rVV10, optB88-vdW and RPBE are single points on those structures. optB88-vdW is close kin to rev-vdW-DF2, so their agreement shows little, and RPBE has no dispersion, so it binds large fragments too weakly. A star marks what is adsorbed. Each fragment is alone in its cell on a clean face, where a film that grows is crowded and rough. Energies are electronic, with no zero-point energy unless they say so. The slab is Cu100, with its lowest 50 atoms held, in a cell of 1.41 nm² by 25 Å, with a dipole correction. Its k-mesh is 2×2 shifted for structures and 3×3 shifted for energies, which are extrapolated from a Gaussian smearing of 0.2 eV. Each energy had a search for lower electronic states. rev-vdW-DF2's also tested for a magnet, and the other methods have spin only where it found one. Wavenumbers are with the slab held still, so by the reduced mass the stretch of a bond to one of its atoms is too low, by up to about half where that atom is much the lighter. Reactants and products are each at their lowest found, and apart, from runs that aren't among those timed here. For a metal complex that any cycle doses, a whole silane, H2, O2, O3 and N2O, that is only among the forms in which it lands from the gas. Free molecules and solids were relaxed in rev-vdW-DF2 too, in cells and meshes of their own, and each method has one cutoff for them and the slab. Atoms count as bonded within 1.22 times the sum of their covalent radii plus 0.1 Å, and hollows of different stacking aren't told apart.", "search": "The learned potential PET-MAD began 18 scans and 40 guesses with the bonds half made, and refined the lowest, which it also tried at 24 other places. Another learned potential climbed from 32 copies of the lowest tops. DFT tried 2 of the lowest paths, and a lower one may exist. Moves between sites and conformers are taken to be faster than the step. One calculator jumped between all these structures, which is the likely cause of any warning on its trajectory's energy.", "known_errors": ["Against 15 barriers of small molecules on Ru, Rh, Ir and NiAl, derived from measurements (three are those of functionals that match molecular beams, one of them RPBE), the mean absolute error was 0.41 eV (46% of the mean size) in rev-vdW-DF2, 0.50 (55%) in r²SCAN+rVV10, 0.35 (39%) in optB88-vdW and 0.16 (18%) in RPBE. On average rev-vdW-DF2 put the 7 from the gas 0.56 eV (77%) too low, the 5 splittings on the surface 0.29 eV (31%) too low and the 3 recombinations 0.28 eV (22%) too high. In rev-vdW-DF2, 29 differences between them of over 0.2 eV (0.87 on average) were 58% off, and 86% had the right sign. So rev-vdW-DF2 missed our pass mark (0.2 eV and 25%, with differences under 50% off and 85% right in sign). RPBE met it. Trends between faces are barely tested. No measured case had a halogen, a precursor or a large ligand, or was on Mo or a silicide.", "A random 162 steps were searched again on PET-MAD alone, about three times as hard and from another seed. In rev-vdW-DF2 its top was over 0.1 eV lower (about 14% of a typical barrier) in 24, and that much higher in 11. Only 10 of the lower ones were converged saddles that lead to the products, and those were at most 0.5 eV lower.", "As a test of the program alone, VASP made r²SCAN+rVV10 single points on the same structures for 1099 steps of smaller fragments without spin. Its barriers differed from our DFT code's by a mean 0.004 eV (0.6% of their mean size), and by at most 0.03."], "outcome": "The top is a saddle that was converged on DFT's forces, with a negative curvature along its mode. DFT relaxations from its two sides gave the structures before and after it. Those could stop at 0.05 eV/Å, so either may be a shelf and no true minimum.", "top_above_the_reactants_eV": {"rev-vdW-DF2": 1.56, "r²SCAN+rVV10": 1.42, "optB88-vdW": 1.68, "RPBE": 2.29, "range": "0.87 eV, 50% of their mean size (0.26 eV without RPBE)"}, "top_above_the_free_molecule_eV": {"rev-vdW-DF2": 0.59, "r²SCAN+rVV10": 0.15, "optB88-vdW": 0.54, "RPBE": 2.92, "range": "2.77 eV, 264% of their mean size (0.44 eV without RPBE)", "signs": "agree"}, "reaction_energy_eV": {"rev-vdW-DF2": 0.25, "r²SCAN+rVV10": -0.03, "optB88-vdW": 0.39, "RPBE": 0.82, "range": "0.85 eV, 228% of their mean size (0.42 eV without RPBE)", "signs": "too near zero to tell"}, "rates": {"about": "By transition-state theory, at kT/h over the highest in free energy of the top and the two sides, with no tunnelling, diffusion or count of equivalent paths. Where two fragments meet, a constant is per site, and is to be multiplied by both coverages. The adsorbate's atoms vibrate harmonically on a rigid slab, with imaginary modes and those under 50 cm⁻¹ raised to that, which understates the entropy of what is loosely bound.", "°C": [200, 300, 400], "forward": {"rev-vdW-DF2_zero_point_change_to_the_top_eV": -0.02, "rev-vdW-DF2_prefactor_over_the_top_at_300_°C_per_s": "1.9e+11", "log10_rate_constant_per_s": {"rev-vdW-DF2": [-5.1, -2.2, -0.2], "r²SCAN+rVV10": [-3.6, -1.0, 0.9], "optB88-vdW": [-6.4, -3.3, -1.1], "RPBE": [-12.8, -8.6, -5.6], "range": [9.2, 7.6, 6.5], "range_without_RPBE": [2.8, 2.3, 2.0]}}, "backward": {"rev-vdW-DF2_zero_point_change_to_the_top_eV": 0.03, "rev-vdW-DF2_prefactor_over_the_top_at_300_°C_per_s": "4.9e+11", "log10_rate_constant_per_s": {"rev-vdW-DF2": [-2.5, -0.1, 1.6], "r²SCAN+rVV10": [-4.0, -1.3, 0.6], "optB88-vdW": [-2.4, 0.0, 1.7], "RPBE": [-4.2, -1.5, 0.5], "range": [1.8, 1.5, 1.2], "range_without_RPBE": [1.6, 1.3, 1.1]}}, "from_the_gas": {"about": "Of an ideal gas that is trapped at every collision, and then either leaves or takes this step, on 15 sites a nm².", "collisions_per_site_and_s_at_10_Pa": [6400.0, 5800.0, 5400.0], "log10_chance_per_collision": {"rev-vdW-DF2": [-14.6, -13.4, -12.5], "r²SCAN+rVV10": [-9.9, -9.5, -9.2], "optB88-vdW": [-14.1, -13.0, -12.2], "RPBE": [-39.4, -33.8, -29.9], "range": [29.5, 24.3, 20.7], "range_without_RPBE": [4.7, 3.9, 3.3]}}}, "in_rev-vdW-DF2": {"apart": {"Si(CH3)3(N(C(CH3)(NCH3))(CH3))*": "N to 1 Cu", "CH3*": "C to 3 Cu", "Si(CH3)2(N(C(CH3)(NCH3))(CH3))*": "N to 1 Cu; Si to 3 Cu"}, "along_the_path": {"before": {"eV_against_the_top_on_the_structures_mesh": -1.5, "parting_Si16–C25_Å": 1.86, "bonded": "N to 1 Cu"}, "top": {"eV_against_the_top_on_the_structures_mesh": 0.0, "parting_Si16–C25_Å": 2.31, "bonded": "N to 1 Cu; Si to 1 Cu; C to 1 Cu"}, "after": {"eV_against_the_top_on_the_structures_mesh": -1.24, "parting_Si16–C25_Å": 3.99, "bonded": "N to 1 Cu; Si to 3 Cu; C to 3 Cu"}}, "at_the_top": {"bonds_to_the_slab_Å": {"N5–Cu(s)": [2.09], "Si16–Cu(s)": [2.38], "C25–Cu(s)": [2.15]}, "own_bonds_Å": {"C1–N5": 1.46, "N5–C6": 1.31, "C6–C7": 1.5, "C6–N11": 1.38, "N11–C12": 1.47, "N11–Si16": 1.88, "Si16–C17": 1.89, "Si16–C21": 1.91, "Si16–C25": 2.31}, "bader_charge_e": -0.06, "bader_charges_e": {"C1": 0.31, "N5": -1.13, "C6": 0.97, "C7": 0.01, "N11": -1.35, "C12": 0.31, "Si16": 2.29, "C17": -0.71, "C21": -0.65, "C25": -0.38}, "work_function_eV": {"clean": 5.04, "with_it": 3.73}, "d_band_centre_of_the_bonded_atoms_when_clean_eV": -2.45, "largest_move_of_a_slab_atom_Å": 0.45, "wavenumbers_cm-1": "220i 51 54 64 88 106 115 130 135 157 172 199 214 219 232 244 258 275 290 291 306 321 339 377 402 422 522 525 601 610 637 661 681 743 769 792 813 819 937 993 1017 1068 1087 1102 1117 1144 1165 1236 1246 1300 1339 1348 1372 1388 1395 1401 1402 1403 1414 1420 1425 1428 1435 1439 1451 1525 2674 2848 2894 2915 2936 2939 2942 2943 2960 2982 2988 2997 3005 3010 3022 3038 3050 3067", "structure_Å": "C1 0.00 0.00 2.81; H2 1.00 0.25 2.40; H3 -0.19 -1.06 2.57; H4 0.03 0.11 3.91; N5 -1.06 0.81 2.21; C6 -1.26 2.02 2.67; C7 -0.26 2.77 3.50; H8 0.71 2.27 3.50; H9 -0.12 3.78 3.09; H10 -0.61 2.88 4.54; N11 -2.49 2.60 2.42; C12 -2.73 3.95 2.94; H13 -1.97 4.66 2.56; H14 -3.70 4.31 2.57; H15 -2.74 3.97 4.04; Si16 -3.88 1.34 2.57; C17 -5.38 2.37 3.10; H18 -5.62 3.21 2.42; H19 -6.28 1.73 3.14; H20 -5.20 2.78 4.11; C21 -3.28 0.53 4.20; H22 -2.74 1.28 4.78; H23 -2.63 -0.34 4.06; H24 -4.15 0.21 4.79; C25 -4.85 -0.72 2.21; H26 -5.40 -0.31 3.06; H27 -5.67 -1.31 1.72; H28 -4.08 -1.42 2.57; Cu(s) -1.56 0.31 0.23; Cu(s) -4.18 0.32 0.45"}}, "notes": ["Si(CH3)3(N(C(CH3)(NCH3))(CH3))* is taken as it lands from the gas, with no full bond from its Si to the slab. A form with one may be much lower, and may be the one in which it lands on another face.", "Whatever has over nine atoms other than H is in a wider cell than the rest. Each energy is taken against its own cell's clean slab.", "In RPBE the reactant lies above the free molecule at this structure, so that method's rates here mean little."], "run_times": ["a search for a fragment's poses with the learned potential PET-MAD (128 atoms): 1,868 s on 16 vCPUs (AMD EPYC).", "a search for a step's saddles with the learned potential PET-MAD (128 atoms): 6,368 s on 16 vCPUs (Intel Xeon).", "rev-vdW-DF2 search for a saddle and its ends in our DFT code, with the learned potential PET-MAD choosing the steps (128 atoms): 3,397 s on 16 vCPUs (Intel Xeon).", "rev-vdW-DF2 relaxation of a slab in our DFT code (100 atoms): 52 s on 16 vCPUs (AMD EPYC).", "rev-vdW-DF2 single point on a slab in our DFT code, with a search for lower electronic states, 3 runs (100 to 128 atoms): 39 to 812 s each on 16 vCPUs (AMD EPYC, Intel Xeon).", "r²SCAN+rVV10 single point on a slab in our DFT code, with a search for lower electronic states, 2 runs (100 to 128 atoms): 264 to 357 s each on 16 vCPUs (AMD EPYC).", "optB88-vdW single point on a slab in our DFT code, with a search for lower electronic states, 2 runs (100 to 128 atoms): 158 to 194 s each on 16 vCPUs (AMD EPYC, Intel Xeon).", "RPBE single point on a slab in our DFT code, with a search for lower electronic states, 2 runs (100 to 128 atoms): 113 to 118 s each on 16 vCPUs (AMD EPYC, Intel Xeon).", "searches for saddles and their ends with a learned potential, and not DFT (128 atoms): 29 s on one shared H100.", "rev-vdW-DF2 force constants of an adsorbate by finite differences in our DFT code, 5 runs (128 atoms): 1,405 to 3,789 s each on 16 vCPUs (Intel Xeon)."]}